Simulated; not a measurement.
{"formula": "Hf3FeB7", "space_group": "Cmcm", "property": "Bader charges", "method": {"name": "r²SCAN, with Bader's analysis of the density", "program": "our DFT code", "known_error": "In our tests on over 100 crystals, our DFT code's and VASP's mean charges of an element differed by 0.01 e in the median, and by about 0.3 e at most, in perchlorates, where our DFT code's match a calculation with all the electrons."}, "notes": ["Sites are numbered by element in the order of the structure's list, and are given only where an element's atoms differ by 0.05 e or more.", "A Bader charge is not an oxidation state: in a salt it's usually smaller, and in an alloy it also counts how the atoms share the space.", "Our own script averages the atoms' charges, and gives any maximum of the density on a bond between two like atoms of a non-metal or metalloid to those atoms.", "Electrons between the atoms, as in an electride, count as an atom's unless the density has a maximum there.", "The values leave out spin–orbit coupling.", "The remaining notes are on the crystal's structure and ground state.", "r²SCAN puts the magnetic metals Cr, Fe and Co too low in energy beside many of their compounds, so one that has been made can seem unstable, most of all where that element is among its competing phases.", "r²SCAN can give a metal moments that are too large, or that the real one lacks, and can choose the wrong order."], "values": {"mean_charges_e": {"Hf": 1.69, "Fe": 0.39, "B": -0.78}, "charges_of_unlike_sites_e": {"Hf1": 1.63, "Hf2": 1.72, "B1": -1.05, "B2": -0.89, "B3": -0.65, "B4": -0.67}, "mean_basin_volumes_Å3": {"Hf": 11.9, "Fe": 9.1, "B": 8.8}}, "structure": {"cell": {"a": 3.247, "b": 14.677, "c": 8.915}, "sites": [["Hf", "4c", 0, 0.2471, 0.25], ["Hf", "8f", 0, 0.1062, 0.5549], ["Fe", "4c", 0, 0.0488, 0.25], ["B", "4c", 0, 0.4419, 0.25], ["B", "8f", 0, 0.2735, 0.5331], ["B", "8f", 0, 0.3686, 0.6519], ["B", "8f", 0, 0.4835, 0.5938]], "relaxed_in": "r²SCAN", "starting_structure": "a calculated one from the Alexandria database"}, "ground_state": {"method": "r²SCAN", "program": "our DFT code", "energy_above_hull_meV_per_atom": 83, "magnetic_order": "antiferromagnetic"}, "run_times": {"this_property": ["Our DFT code, r²SCAN single point with Bader charges (44 atoms, 224 k-points, spin-polarised): 4.1 min on 16 vCPUs (AMD EPYC)."]}}